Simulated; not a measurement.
{"formula": "Zn2SiF8", "space_group": "C2/m", "property": "band gap under pressure", "method": {"name": "r²SCAN, from cells of slightly less and more volume with the shape and atoms relaxed, at 0 K", "program": "dft", "known_error": "In our tests of r²SCAN on nine mostly stiff crystals without moments, the gap's dE/d ln V was on average 1.0 eV from the measured one and its dE/dP 7 meV per GPa, though a soft crystal's error per GPa can be many times that."}, "notes": ["The remaining notes are on the crystal's structure and ground state.", "The gap of a halide in r²SCAN is typically 25 to 35% too narrow, by our tests."], "structure": {"cell": {"a": 8.72, "b": 6.461, "c": 4.208, "beta": 90.17}, "sites": [["Zn", "4i", 0.3746, 0, 0.7529], ["Si", "2a", 0, 0, 0], ["F", "4i", 0.15, 0, 0.7436], ["F", "4i", 0.3957, 0, 0.2603], ["F", "8j", 0.0919, 0.1847, 0.2121]], "relaxed_in": "r²SCAN", "starting_structure": "a calculated one from the Alexandria database"}, "values": {"gap_slope_with_pressure_meV_per_GPa": 36.2, "gap_slope_with_log_volume_eV": -3.06, "least_direct_gap_slope_with_log_volume_eV": -3.36, "hydrostatic_bulk_modulus_GPa": 84.5}, "ground_state": {"method": "r²SCAN", "program": "dft", "energy_above_hull_meV_per_atom": 65, "band_gap_eV": 5.48, "magnetic_order": "none"}, "notes_on_the_results": {"notes": ["With 2% less and more volume (steps of 0.02 in ln V), and the shape and atoms relaxed, the pressure changes by +1.78 and −1.60 GPa, which is a bulk modulus of 84.5 GPa. Each 1% of volume changes a by 0.35%, b by 0.29% and c by 0.36%, and the angles too.", "The r²SCAN gap changes by +62 meV when squeezed and by −61 meV when stretched, so dE/d ln V is −3.06 eV and dE/dP is 36.2 meV per GPa.", "The least direct gap changes by +69 meV when squeezed and by −66 meV when stretched, so its dE/d ln V is −3.36 eV and its dE/dP is 39.8 meV per GPa."]}, "run_times": {"this_property": ["r²SCAN relaxation in a fixed cell, 9 runs (11 atoms, 288 k-points): from 8 s (3 steps) to 16 s (2 steps) on 16 vCPUs, summing to 1.8 min.", "r²SCAN single point with band energies, 3 runs (11 atoms, 90 k-points, bands at 77 k-points): 12 to 24 s each on 4 vCPUs (AMD EPYC), summing to 59 s.", "Together these used 33 vCPU-minutes."]}}